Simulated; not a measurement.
{"series": "Guests put into the same voids of amorphous W₅₀Si₂₀N₃₀, in which only the guest changes", "guest": "Ir", "host": "amorphous W₅₀Si₂₀N₃₀", "what": "One extra Ir atom, put in turn into each cell's roomiest void and the roomiest that lies 4.5 Å or more from that, and the lowest way that was found out of the place in which it comes to rest. That can be the site of a host atom, which it has pushed away. These are single hops, often uphill or with neighbours moving too, and not a path across the film.", "method": "Plane-wave PAW DFT in our DFT code, in neutral cells at the host's own lattice, with a Gaussian smearing of 0.1 eV and no vibrational terms. r²SCAN relaxed the atoms to about 0.025 eV/Å, and ran climbing-image elastic bands to 0.06, at the one k-point (¼, ¼, ¼) and without the program's default test that a top has only one unstable direction. Its energies are single points with a search for lower electronic states, on a shifted 2×2×2 mesh, with a smooth cutoff centred on 570 eV, and are extrapolated to no smearing. PBEsol and RPBE have the same structures, scaled to the host's volume in that functional, with no relaxation or search of their own, so a very low barrier can come out negative. They start from r²SCAN's state, or for a foreign guest from V to Ni afresh, with a moment on it.", "search": "The learned potential PET-MAD-S 1.6 let the guest fall, up to six times, to any lower state that it found within 2 Å or behind a barrier under 0.3 eV. It then pulled it in up to 16 directions until it rested in a well 2 Å or more away, and relaxed up to six of those paths. r²SCAN ran up to four of the lowest. From r²SCAN's start, another learned potential then made bands to up to 32 points around the guest, and r²SCAN ran up to three of the lowest. Where r²SCAN met a lower start, both searches proposed again from there, for up to six rounds in all. r²SCAN's lowest band from the last start that moves the guest 1.8 Å or more is given, with any that ends in a well preferred. In 2 of the voids a like guest's result pointed to a much lower path or site, so its path, or its whole structure with this guest in its place, was tried too, with more rounds from any lower start. ", "definitions": "The solution energy is the cell's with the guest, less the host's and that of an atom of the guest's element. Where the host relaxed to a lower state once the guest was taken out, that state is the reference (host_settled_by_eV). The barrier is the path's top over its start, and the top over the element is the sum of those two. Any settling of the glass along the path counts in its top and end. Where the guest's resting place includes the chief moves of a still lower state, which the same cell reached once a guest was taken out in another run, that one is the reference (host_settled_in_another_run_by_eV). An element's reference is its crystal, relaxed in each functional: face-centred cubic Ir. A rate is (kT/h) exp(−barrier/kT), with that prefactor assumed, for a guest that is already at the start. It ignores the hop back, and so is no rate of diffusion. Neighbours lie within 0.45 Å of the sum of the two covalent radii. Charges and volumes are Bader's, and are null where the program warned of unstable basins at or beside the guest, and for Be, whose charges proved erratic. Moments are Hirshfeld's, and in a host that is otherwise no magnet a small one on the cell alone may be an artefact. atoms_near lists those within 3.6 Å of the guest, by their x, y and z from it in Å. band is at the one k-point, and gives each image's distance of the guest from its start in Å, and its energy in eV. Of the other bands, an unfinished one was usually stopped as too high, so its top is no saddle, and one to no well ends under 0.05 eV below its top. band's_warnings are the program's own codes. estimated_change_at_a_relaxed_volume_eV comes from the pressures and the bulk modulus, and isn't included in any value.", "lab_check": "This missed its check. It rests on three loose measurements of Cu's activation energy, with a mark of 25% on average. The last probably includes the energy of solution, and our mean top over the element is 58% under it. We found no value that we could use for amorphous Ta–N, Ta–Si–N, Ti–Si–N, W–N or a carbide. In 32 scored cases in metallic glasses the same barrier was on average 53% off, and too low in all. So these single hops' barriers and rates shouldn't be taken for those of long-range diffusion. No solution energy was checked.", "known_errors": "Sites differ, so in nitrides and carbides a case's mean solution energy has a standard error of about 0.24 eV (34% of its typical size), and its mean barrier one of 0.23 eV (18%). In other hosts those are 0.16 eV (26%) and 0.18 eV (16%). A missed path leaves a barrier too high, and a missed site leaves a solution energy too high and usually its barrier too low. A settling of the glass that no run exposed counts as binding, and leaves a solution energy too low. The later rounds of the search lowered the first round's top by over 0.1 eV in 161 of 791 voids. In 5% of hops the motion across the top is chiefly the host's, so the barrier of the guest's own step may differ. In 15 cases, a search twice as hard from another seed moved 90 solution energies by a mean of 0.24 eV (31% of their mean size): 22 down and 14 up by over 0.1 eV, and at worst by 2.0. It moved 88 barriers by a mean of 0.29 eV (22% of their mean size): 22 down and 24 up by over 0.1 eV, and at worst by 2.5. It moved those 15 cases' mean barriers by a mean of 0.16 eV (12% of their mean size). Going from the one k-point to the mesh moved 1309 barriers of voids and vacancies by a mean of 0.05 eV (5% of their mean size), and a 3×3×3 mesh then moved 16 voids' barriers by a mean of 0.02 eV (1% of their mean size). VASP's r²SCAN, on the same structures, differed from 23 barriers by a mean of 0.005 eV (0.5% of their mean size). The test of a top's order left 13 voids' barriers unchanged, 12 of them in metallic glasses. Three more, in trial cells of nitrides, gave no comparison, as the repeat found a lower start. No larger cell was tried.", "note": "These cells have only 0.4 to 0.9 N beside each Si, against 2.2 to 3.2 in our W–Si–N glasses with more N. So fast a quench may leave too few Si–N bonds, and the effect on these values is untested.", "the_host": {"cells": "3 periodic cells with no surface, chosen from four or five for a low energy and no strong Bragg peak, though so small a cell can be partly ordered or demixed. Learned potentials quenched them from the melt (NEP89, under 1 GPa, at about 8 and 30 K/ps; PET-MAD-S 1.6 at about 200 K/ps), with springs to keep hot anions from pairing. The learned PET-MAD-S 1.6 annealed each briefly and kept whichever of 340 or more local disturbances, swaps of unlike atoms among them, lowered it, and r²SCAN relaxed it to about zero stress. Such a glass can still settle further, and a deposited film can be more porous, less pure or crystalline.", "atoms_in_a_cell": {"N": 33, "Si": 22, "W": 55}, "in_r²SCAN_without_spin": {"density_g_cm3": 13.04, "one_cell's_rough_bulk_modulus_GPa": 250, "states_at_the_Fermi_level_per_eV_and_atom": 0.35, "mean_Bader_charges_e": {"N": -1.6, "Si": 0.22, "W": 0.87}}}, "over_the_voids": {"solution_energy_eV": {"count": 6, "mean": {"r²SCAN": -0.07, "PBEsol": -0.14, "RPBE": -0.02}, "r²SCAN's_range": [-0.79, 0.53], "r²SCAN's_standard_error": 0.18, "methods'_agreement_beyond_0.05_eV": {"on_each_member's_sign": {"agree": 3, "disagree": 1, "too_close_to_tell": 2}, "on_each_pair's_order": {"agree": 12, "disagree": 1, "too_close_to_tell": 2}}}, "barrier_eV": {"count": 6, "mean": {"r²SCAN": 1.61, "PBEsol": 1.61, "RPBE": 1.51}, "r²SCAN's_range": [1.32], "r²SCAN's_standard_error": 0.07, "methods'_agreement_beyond_0.05_eV": {"on_each_member's_sign": {"agree": 6, "disagree": 0}, "on_each_pair's_order": {"agree": 9, "disagree": 3, "too_close_to_tell": 3}}}, "top_over_the_element_eV": {"count": 6, "mean": {"r²SCAN": 1.54, "PBEsol": 1.46, "RPBE": 1.48}, "r²SCAN's_range": [2.14], "r²SCAN's_standard_error": 0.16, "methods'_agreement_beyond_0.05_eV": {"on_each_member's_sign": {"agree": 6, "disagree": 0}, "on_each_pair's_order": {"agree": 11, "disagree": 2, "too_close_to_tell": 2}}}}, "voids": [{"cell": 1, "solution_energy_eV": {"r²SCAN": -0.2, "PBEsol": -0.22, "RPBE": -0.16}, "barrier_eV": {"r²SCAN": 1.58, "RPBE": 1.44}, "top_over_the_element_eV": {"r²SCAN": 1.38, "PBEsol": 1.48}, "end_over_start_eV": {"r²SCAN": 1.19, "PBEsol": 1.39, "RPBE": 1.13}, "log10_of_the_hop's_rate_per_s": {"100 °C": {"r²SCAN": -8.4, "PBEsol": -10.0, "RPBE": -6.6, "spread": 3.4}, "400 °C": {"r²SCAN": 1.3, "PBEsol": 0.4, "RPBE": 2.4, "spread": 2.0}}, "in_r²SCAN": {"start's_distance_from_the_void_Å": 0.4, "at_the_start": {"neighbours": {"Si": {"count": 3, "shortest_Å": 2.35, "mean_Å": 2.47}, "W": {"count": 9, "shortest_Å": 2.5, "mean_Å": 2.99}}, "charge_e": -1.35, "volume_Å³": 18.6, "moment_μB": 0.0, "atoms_near": "Si 0.03 1.90 1.38; Si -2.38 0.31 0.68; W -1.71 0.05 -1.82; Si 0.87 1.15 -2.11; W 2.41 1.13 -0.10; W 1.25 -2.30 0.65; N 0.82 -1.18 2.29; W -1.60 -2.28 0.29; N 2.71 -0.85 0.19; N 0.00 -2.90 -0.88; W -1.05 -0.40 2.83; W -0.04 -1.87 -2.60; W 1.71 0.49 2.67; W 2.48 -1.33 -1.82; W 0.27 3.39 -0.74"}, "host_atoms_displaced_over_1_Å_at_the_start": {}, "rise_in_the_cell's_pressure_on_insertion_GPa": 2.35, "estimated_change_at_a_relaxed_volume_eV": {"solution_energy": -0.09, "barrier": -0.11}, "at_the_top": {"neighbours": {"Si": {"count": 4, "shortest_Å": 2.26, "mean_Å": 2.55}, "W": {"count": 5, "shortest_Å": 2.53, "mean_Å": 2.65}}, "charge_e": -1.91, "volume_Å³": 20.7, "moment_μB": 0.0, "atoms_near": "Si 0.98 -1.37 -1.50; Si 0.26 0.14 2.30; W 2.32 -0.64 0.79; W -1.65 -1.78 -0.99; W -2.30 1.25 0.56; W 0.22 2.66 -0.40; Si 1.80 1.19 -1.62; W -1.31 0.45 -2.34; Si -2.12 -1.38 1.43; N -1.06 2.44 -1.97; N -1.14 2.94 1.02"}, "moving_most_across_the_top": "the guest", "at_the_end": {"neighbours": {"Si": {"count": 3, "shortest_Å": 2.27, "mean_Å": 2.39}, "W": {"count": 6, "shortest_Å": 2.52, "mean_Å": 2.81}}, "charge_e": -1.89, "volume_Å³": 21.1, "moment_μB": 0.0}, "jump_Å": 2.39, "neighbours_left_behind": 7, "other_atoms_that_moved_over_1_Å": ["W 1.6"], "band": [[0.0, 0.0], [0.3, 0.36], [0.7, 0.79], [1.1, 1.01], [1.3, 0.74], [1.4, 0.71], [1.6, 0.84], [1.7, 1.23], [2.0, 1.45], [2.2, 1.31], [2.4, 1.14]], "other_bands'_tops_eV": ["1.66", "1.89 (unfinished)", "1.91 (unfinished)", "2.36 (unfinished)", "3.17 (unfinished)"], "moved_with_spin": false, "rise_in_the_cell's_pressure_from_start_to_top_GPa": 1.14}}, {"cell": 1, "solution_energy_eV": {"r²SCAN": 0.53, "PBEsol": 0.42, "RPBE": 0.49}, "barrier_eV": {"r²SCAN": 1.61, "PBEsol": 1.54, "RPBE": 1.71}, "top_over_the_element_eV": {"r²SCAN": 2.14, "PBEsol": 1.96, "RPBE": 2.2}, "end_over_start_eV": {"r²SCAN": 1.32, "PBEsol": 1.27, "RPBE": 1.46}, "log10_of_the_hop's_rate_per_s": {"100 °C": {"r²SCAN": -8.9, "PBEsol": -7.9, "RPBE": -10.1, "spread": 2.2}, "400 °C": {"r²SCAN": 1.1, "PBEsol": 1.6, "RPBE": 0.4, "spread": 1.2}}, "in_r²SCAN": {"start's_distance_from_the_void_Å": 2.2, "at_the_start": {"neighbours": {"Si": {"count": 2, "shortest_Å": 2.33, "mean_Å": 2.35}, "W": {"count": 6, "shortest_Å": 2.51, "mean_Å": 2.66}}, "charge_e": -1.8, "volume_Å³": 20.7, "moment_μB": 0.0}, "host_atoms_displaced_over_1_Å_at_the_start": {"N": 3}, "rise_in_the_cell's_pressure_on_insertion_GPa": 2.6, "estimated_change_at_a_relaxed_volume_eV": {"solution_energy": -0.11, "barrier": 0.06}, "at_the_top": {"neighbours": {"N": {"count": 3, "shortest_Å": 2.1, "mean_Å": 2.23}, "Si": {"count": 2, "shortest_Å": 2.33, "mean_Å": 2.47}, "W": {"count": 5, "shortest_Å": 2.64, "mean_Å": 2.8}}, "charge_e": -0.6, "volume_Å³": 17.3, "moment_μB": 0.0, "atoms_near": "N 1.74 0.94 0.72; N 0.46 -1.33 1.75; Si -2.06 -0.95 -0.54; N -0.57 2.26 -0.18; Si 1.27 0.52 -2.21; W 2.51 -0.78 -0.10; W -0.04 -2.70 0.15; W -1.37 1.32 -1.92; W -1.50 -1.16 2.08; W 0.71 2.69 1.42; N -2.98 0.52 -0.85; Si -0.53 1.25 3.02; N -3.00 0.21 1.97"}, "moving_most_across_the_top": "the guest", "at_the_end": {"neighbours": {"N": {"count": 3, "shortest_Å": 2.06, "mean_Å": 2.11}, "Si": {"count": 2, "shortest_Å": 2.37, "mean_Å": 2.55}, "W": {"count": 5, "shortest_Å": 2.61, "mean_Å": 2.81}}, "charge_e": -0.3, "volume_Å³": 16.6, "moment_μB": 0.0}, "jump_Å": 2.11, "neighbours_left_behind": 4, "other_atoms_that_moved_over_1_Å": [], "band": [[0.0, 0.0], [0.2, 0.26], [0.6, 0.67], [0.9, 0.95], [1.2, 1.06], [1.6, 1.5], [2.1, 1.22]], "other_bands'_tops_eV": ["1.50", "2.14", "1.87 (unfinished)", "2.26 (unfinished)", "2.63 (unfinished)"], "moved_with_spin": false, "rise_in_the_cell's_pressure_from_start_to_top_GPa": -0.82}}, {"cell": 2, "solution_energy_eV": {"r²SCAN": -0.79, "PBEsol": -0.91, "RPBE": -0.65}, "barrier_eV": {"PBEsol": 2.14, "RPBE": 1.78}, "top_over_the_element_eV": {"PBEsol": 1.23, "RPBE": 1.13}, "end_over_start_eV": {"PBEsol": 2.08, "RPBE": 1.65}, "log10_of_the_hop's_rate_per_s": {"100 °C": {"r²SCAN": -12.2, "PBEsol": -16.0, "RPBE": -11.1, "spread": 4.9}, "400 °C": {"r²SCAN": -0.8, "PBEsol": -2.8, "RPBE": -0.2, "spread": 2.6}}, "in_r²SCAN": {"start's_distance_from_the_void_Å": 0.9, "at_the_start": {"neighbours": {"Si": {"count": 3, "shortest_Å": 2.35, "mean_Å": 2.47}, "W": {"count": 8, "shortest_Å": 2.67, "mean_Å": 3.01}}, "charge_e": -1.3, "volume_Å³": 20.2, "moment_μB": 0.0, "atoms_near": "Si -1.30 1.12 1.60; Si 0.70 2.15 -1.00; Si 0.58 -0.49 2.47; W -0.58 -2.49 0.78; W -1.87 1.81 -0.76; W 2.36 0.37 -1.46; N -0.33 -2.57 -1.31; W -2.05 -1.59 -1.35; W 1.69 -2.14 -1.39; N 2.93 0.99 0.46; N -2.99 0.15 -1.04; W -3.02 -0.55 0.92; N 1.25 -0.73 -2.87; W -0.39 0.39 -3.18; N 1.44 -2.87 0.53; W 2.22 1.52 2.21; W -0.10 3.35 1.08"}, "host_atoms_displaced_over_1_Å_at_the_start": {}, "rise_in_the_cell's_pressure_on_insertion_GPa": 0.57, "estimated_change_at_a_relaxed_volume_eV": {"solution_energy": -0.01, "barrier": -0.09}, "at_the_top": {"neighbours": {"Si": {"count": 2, "shortest_Å": 2.23, "mean_Å": 2.25}, "W": {"count": 6, "shortest_Å": 2.46, "mean_Å": 2.93}}, "charge_e": -1.53, "volume_Å³": 23.2, "moment_μB": 0.0, "atoms_near": "Si 1.40 0.23 1.72; Si -1.30 1.85 -0.13; W -0.33 -2.19 -1.05; W -1.40 -2.09 1.41; W -2.79 -0.20 -0.80; Si -2.40 0.79 1.61; W 1.58 -2.41 0.91; W -0.09 2.30 1.98; N 1.71 -2.45 -1.21; N -1.85 -0.54 2.59; W 2.49 2.03 0.49"}, "moving_most_across_the_top": "the guest", "at_the_end": {"neighbours": {"Si": {"count": 3, "shortest_Å": 2.24, "mean_Å": 2.34}, "W": {"count": 6, "shortest_Å": 2.46, "mean_Å": 2.9}}, "charge_e": -1.79, "volume_Å³": 22.9, "moment_μB": 0.0}, "jump_Å": 2.15, "neighbours_left_behind": 6, "other_atoms_that_moved_over_1_Å": ["Si 1.2"], "band": [[0.0, 0.0], [0.3, 0.15], [0.5, 0.6], [0.9, 1.33], [1.4, 1.77], [1.8, 1.89], [2.1, 1.8]], "other_bands'_tops_eV": ["1.89", "2.02 (unfinished)", "2.14 (unfinished)", "2.17 (unfinished)", "2.29 (unfinished)"], "moved_with_spin": false, "rise_in_the_cell's_pressure_from_start_to_top_GPa": 1.63}}, {"cell": 2, "took_the_site_of_a_host_atom": "Si", "solution_energy_eV": {"PBEsol": -0.21, "RPBE": -0.06}, "barrier_eV": {"r²SCAN": 1.32, "PBEsol": 1.08, "RPBE": 1.3}, "top_over_the_element_eV": {"PBEsol": 0.88, "RPBE": 1.24}, "end_over_start_eV": {"r²SCAN": 0.74, "PBEsol": 0.62, "RPBE": 0.81}, "log10_of_the_hop's_rate_per_s": {"100 °C": {"r²SCAN": -4.9, "PBEsol": -1.8, "RPBE": -4.6, "spread": 3.1}, "400 °C": {"r²SCAN": 3.3, "PBEsol": 5.0, "RPBE": 3.4, "spread": 1.7}}, "host_settled_in_another_run_by_eV": {"r²SCAN": 0.3}, "in_r²SCAN": {"start's_distance_from_the_void_Å": 2.2, "at_the_start": {"neighbours": {"Si": {"count": 1, "shortest_Å": 2.88, "mean_Å": 2.88}, "W": {"count": 8, "shortest_Å": 2.51, "mean_Å": 2.81}}, "charge_e": -0.91, "volume_Å³": 20.0, "moment_μB": 0.0, "atoms_near": "W 1.68 1.09 -1.52; W 0.38 -0.03 2.58; W -2.02 1.03 -1.44; W 2.45 -1.10 0.19; W -1.69 -1.62 -1.41; Si -0.19 0.04 -2.87; N -0.87 -1.61 2.30; W 0.50 -2.64 1.32; W 1.80 2.13 1.18; N -0.28 -3.01 -0.47; N -2.84 1.18 0.44; N -2.61 -1.80 0.25; W 0.13 3.20 -0.57; N -1.38 0.94 2.86; N -0.20 3.03 1.43; Si 2.33 -1.29 -2.38"}, "host_atoms_displaced_over_1_Å_at_the_start": {"Si": 1, "W": 2}, "rise_in_the_cell's_pressure_on_insertion_GPa": 1.59, "estimated_change_at_a_relaxed_volume_eV": {"solution_energy": -0.07, "barrier": 0.04}, "at_the_top": {"neighbours": {"Si": {"count": 2, "shortest_Å": 2.63, "mean_Å": 2.64}, "W": {"count": 7, "shortest_Å": 2.45, "mean_Å": 2.87}}, "charge_e": -1.1, "volume_Å³": 21.5, "moment_μB": 0.0}, "moving_most_across_the_top": "the guest", "at_the_end": {"neighbours": {"Si": {"count": 3, "shortest_Å": 2.42, "mean_Å": 2.52}, "W": {"count": 8, "shortest_Å": 2.58, "mean_Å": 2.86}}, "charge_e": -1.32, "volume_Å³": 20.3, "moment_μB": 0.0}, "jump_Å": 2.24, "neighbours_left_behind": 4, "other_atoms_that_moved_over_1_Å": ["W 2.0"], "band": [[0.0, 0.0], [0.2, 0.24], [0.2, 0.16], [0.4, 0.35], [0.5, 0.47], [0.6, 0.79], [1.3, 1.24], [1.8, 1.13], [1.9, 1.12], [2.1, 0.95], [2.2, 0.85]], "other_bands'_tops_eV": ["1.69 (unfinished)", "1.70 (unfinished)", "2.86 (unfinished)", "2.93 (unfinished)", "3.36 (unfinished)"], "moved_with_spin": false, "rise_in_the_cell's_pressure_from_start_to_top_GPa": -0.7}}, {"cell": 3, "solution_energy_eV": {"r²SCAN": 0.17, "PBEsol": -0.02, "RPBE": 0.23}, "barrier_eV": {"r²SCAN": 1.64, "PBEsol": 1.94, "RPBE": 1.47}, "top_over_the_element_eV": {"r²SCAN": 1.81, "PBEsol": 1.92}, "end_over_start_eV": {"r²SCAN": -0.19, "PBEsol": -0.11, "RPBE": -0.27}, "log10_of_the_hop's_rate_per_s": {"100 °C": {"r²SCAN": -9.3, "PBEsol": -13.3, "RPBE": -7.0, "spread": 6.3}, "400 °C": {"r²SCAN": 0.9, "PBEsol": -1.4, "RPBE": 2.1, "spread": 3.5}}, "in_r²SCAN": {"start's_distance_from_the_void_Å": 0.8, "at_the_start": {"neighbours": {"N": {"count": 2, "shortest_Å": 2.08, "mean_Å": 2.25}, "Si": {"count": 2, "shortest_Å": 2.41, "mean_Å": 2.5}, "W": {"count": 7, "shortest_Å": 2.56, "mean_Å": 2.96}}, "charge_e": -0.73, "volume_Å³": 18.1, "moment_μB": 0.0, "atoms_near": "N 0.77 -1.46 1.26; Si -2.02 -1.29 -0.22; N -0.97 0.82 2.06; W 0.44 -1.79 -1.78; Si -0.85 2.25 0.97; W 0.69 2.46 -1.00; W -0.67 -1.18 2.51; W -0.97 0.76 -2.65; W 2.54 -0.06 -1.60; N 0.92 -0.23 -2.93; N 3.09 -0.34 0.39; W 2.66 1.69 0.50; Si 2.34 -1.01 1.92; N 1.75 1.53 2.25; Si -2.15 2.40 -1.14; W -2.97 0.40 1.70"}, "host_atoms_displaced_over_1_Å_at_the_start": {"N": 4, "W": 1}, "rise_in_the_cell's_pressure_on_insertion_GPa": 1.43, "estimated_change_at_a_relaxed_volume_eV": {"solution_energy": -0.05, "barrier": -0.22}, "at_the_top": {"neighbours": {"N": {"count": 1, "shortest_Å": 1.93, "mean_Å": 1.93}, "Si": {"count": 2, "shortest_Å": 2.23, "mean_Å": 2.5}, "W": {"count": 6, "shortest_Å": 2.45, "mean_Å": 3.01}}, "charge_e": -0.91, "volume_Å³": 21.1, "moment_μB": 0.0, "atoms_near": "N 0.91 0.45 1.64; Si -2.21 0.22 0.12; W 0.79 -0.37 -2.29; Si -0.72 -2.38 1.22; W 1.70 -2.19 0.47; W -0.42 0.38 2.92; W -0.49 -2.70 -1.32; N 1.53 -2.14 -1.59; W -2.23 -0.37 -2.38; N 1.38 1.47 -2.63; Si 2.56 0.55 2.11; N -0.74 2.37 2.34; N -0.64 -1.59 -3.02; W -0.56 2.32 -2.52; N 3.33 1.17 0.58; N 2.93 -1.12 1.77"}, "moving_most_across_the_top": "the guest", "at_the_end": {"neighbours": {"Si": {"count": 2, "shortest_Å": 2.44, "mean_Å": 2.67}, "W": {"count": 9, "shortest_Å": 2.58, "mean_Å": 2.94}}, "charge_e": -1.25, "volume_Å³": 20.0, "moment_μB": 0.0}, "jump_Å": 2.32, "neighbours_left_behind": 6, "other_atoms_that_moved_over_1_Å": ["Si 2.5"], "band": [[0.0, 0.0], [0.2, 0.15], [0.8, 0.68], [1.6, 1.72], [2.4, 0.8], [2.5, 0.81], [2.4, 1.0], [2.3, 0.88], [2.4, 1.18], [2.3, 0.37], [2.3, -0.1]], "other_bands'_tops_eV": ["1.72", "2.05 (unfinished)", "2.14 (unfinished)", "2.41 (unfinished)", "2.63 (unfinished)", "3.37 (unfinished)"], "moved_with_spin": false, "rise_in_the_cell's_pressure_from_start_to_top_GPa": 2.23}}, {"cell": 3, "solution_energy_eV": {"r²SCAN": -0.08, "PBEsol": 0.06, "RPBE": 0.01}, "barrier_eV": {"r²SCAN": 1.64, "PBEsol": 1.24, "RPBE": 1.36}, "top_over_the_element_eV": {"r²SCAN": 1.56, "PBEsol": 1.3, "RPBE": 1.37}, "end_over_start_eV": {"r²SCAN": 0.62, "PBEsol": 0.51, "RPBE": 0.44}, "log10_of_the_hop's_rate_per_s": {"100 °C": {"r²SCAN": -9.3, "PBEsol": -3.8, "RPBE": -5.5, "spread": 5.5}, "400 °C": {"r²SCAN": 0.9, "PBEsol": 3.9, "RPBE": 3.0, "spread": 3.0}}, "host_settled_by_eV": {"r²SCAN": 0.15}, "in_r²SCAN": {"start's_distance_from_the_void_Å": 0.5, "at_the_start": {"neighbours": {"N": {"count": 1, "shortest_Å": 2.07, "mean_Å": 2.07}, "Si": {"count": 2, "shortest_Å": 2.38, "mean_Å": 2.38}, "W": {"count": 7, "shortest_Å": 2.54, "mean_Å": 2.75}}, "charge_e": -1.37, "volume_Å³": 18.5, "moment_μB": 0.0, "atoms_near": "N 0.36 -1.95 -0.59; Si 1.98 0.46 1.24; Si -1.98 -0.99 0.88; W -1.64 1.93 -0.20; W 0.60 -1.99 1.64; W -0.51 -1.18 -2.36; W 0.79 1.14 -2.37; W 2.29 -1.32 -0.81; N -0.34 2.50 1.40; W 0.96 2.75 -0.16; W -1.44 1.01 2.33"}, "host_atoms_displaced_over_1_Å_at_the_start": {"N": 1}, "rise_in_the_cell's_pressure_on_insertion_GPa": 3.15, "estimated_change_at_a_relaxed_volume_eV": {"solution_energy": -0.15, "barrier": 0.08}, "at_the_top": {"neighbours": {"N": {"count": 1, "shortest_Å": 2.34, "mean_Å": 2.34}, "Si": {"count": 1, "shortest_Å": 2.22, "mean_Å": 2.22}, "W": {"count": 9, "shortest_Å": 2.55, "mean_Å": 2.82}}, "charge_e": -1.38, "volume_Å³": 18.1, "moment_μB": 0.0, "atoms_near": "Si 1.63 -0.44 1.44; N -1.01 1.72 1.23; W -2.10 1.34 -0.55; W 0.22 0.50 -2.54; W 1.56 -2.04 -0.78; N -0.44 -2.60 -0.50; W 0.68 2.46 -0.84; W -0.18 -2.39 1.53; W -1.92 0.13 2.13; W -1.22 -1.68 -2.15; W 2.59 0.49 -1.51; Si -2.49 -1.73 0.48; W 0.52 1.79 2.55; W 2.72 2.03 0.83"}, "moving_most_across_the_top": "W, 2.7 Å from the guest", "at_the_end": {"neighbours": {"N": {"count": 1, "shortest_Å": 2.05, "mean_Å": 2.05}, "Si": {"count": 2, "shortest_Å": 2.32, "mean_Å": 2.59}, "W": {"count": 8, "shortest_Å": 2.54, "mean_Å": 2.81}}, "charge_e": -1.25, "volume_Å³": 19.0, "moment_μB": 0.0}, "jump_Å": 2.3, "neighbours_left_behind": 5, "other_atoms_that_moved_over_1_Å": ["W 1.7", "Si 1.3"], "band": [[0.0, 0.0], [0.3, 0.9], [0.7, 1.38], [0.9, 1.67], [1.5, 1.23], [1.6, 0.78], [1.7, 0.98], [1.7, 0.97], [1.8, 0.7], [2.1, 0.95], [2.3, 0.75]], "band's_warnings": ["neb_end_point"], "other_bands'_tops_eV": ["1.97 (unfinished)", "2.25 (unfinished)", "2.26 (unfinished)", "2.41 (unfinished)", "2.54 (unfinished)", "3.26 (unfinished)"], "moved_with_spin": false, "rise_in_the_cell's_pressure_from_start_to_top_GPa": -0.96}}], "run_times": ["a search for paths on the learned potential PET-MAD-S 1.6 (111 atoms): 11,366 s on 16 vCPUs (AMD EPYC).", "r²SCAN relaxations and elastic bands in our DFT code, for a guest in a void, 17 runs (111 atoms): 32 to 108 s each on one H200.", "searches for saddles and their ends with a learned potential, and not DFT, 10 runs (111 atoms): 62 to 149 s each on one shared H100.", "searches for lower electronic states, and single points in r²SCAN, PBEsol and RPBE, in our DFT code, 5 runs (110 to 111 atoms): 31 to 131 s each on one H200.", "a search for paths on the learned potential PET-MAD-S 1.6, 6 runs (111 atoms): 1,535 to 2,953 s each on 4 vCPUs (AMD EPYC, Intel Xeon).", "r²SCAN relaxations and elastic bands in our DFT code, for a guest in a void, 7 runs (111 atoms): 32 to 88 s each on one H100.", "searches for lower electronic states, and single points in r²SCAN, PBEsol and RPBE, in our DFT code, 2 runs (111 atoms): 104 to 131 s each on one H100.", "r²SCAN relaxation of an element's crystal in our DFT code (1 atoms): 9 s on 8 vCPUs (AMD EPYC).", "PBEsol relaxation of an element's crystal in our DFT code (1 atoms): 7 s on 8 vCPUs (AMD EPYC).", "RPBE relaxation of an element's crystal in our DFT code (1 atoms): 7 s on 8 vCPUs (AMD EPYC).", "searches for lower electronic states, and single points in r²SCAN, PBEsol and RPBE, in our DFT code, 3 runs (110 atoms): 805 to 935 s each on 16 vCPUs (AMD EPYC, Intel Xeon)."]}